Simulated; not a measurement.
{"formula": "SrCuAu2", "space_group": "R-3m", "property": "Bader charges", "method": {"name": "r²SCAN, with Bader's analysis of the density", "program": "our DFT code", "known_error": "In our tests on over 100 crystals, our DFT code's and VASP's mean charges of an element differed by 0.01 e in the median, and by about 0.3 e at most, in perchlorates, where our DFT code's match a calculation with all the electrons."}, "notes": ["A Bader charge is not an oxidation state: in a salt it's usually smaller, and in an alloy it also counts how the atoms share the space.", "Our own script averages the atoms' charges, and gives any maximum of the density on a bond between two like atoms of a non-metal or metalloid to those atoms.", "Electrons between the atoms, as in an electride, count as an atom's unless the density has a maximum there.", "The values leave out spin–orbit coupling."], "structure": {"cell": {"a": 4.457, "c": 15.803}, "sites": [["Sr", "3a", 0, 0, 0], ["Cu", "3b", 0, 0, 0.5], ["Au", "6c", 0, 0, 0.2055]], "relaxed_in": "r²SCAN", "starting_structure": "a calculated one from the Alexandria database"}, "values": {"mean_charges_e": {"Sr": 1.45, "Cu": 0.16, "Au": -0.81}, "mean_basin_volumes_Å3": {"Sr": 19.6, "Cu": 16.0, "Au": 27.5}}, "ground_state": {"method": "r²SCAN", "program": "our DFT code", "energy_above_hull_meV_per_atom": 98, "magnetic_order": "none"}, "run_times": {"this_property": ["Our DFT code, r²SCAN single point with Bader charges (4 atoms, 2,560 k-points): 46 s on 4 vCPUs (Intel Xeon)."]}}